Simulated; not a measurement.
{"formula": "Nd3CuSiS7", "space_group": "P6_3", "property": "lattice thermal conductivity", "of": {"temperature_K": 600}, "method": {"name": "the phonons' Boltzmann equation with three-phonon, four-phonon and isotope scattering, and wave-like tunnelling between branches, on forces from r²SCAN", "program": "Our DFT code, phono3py 4.13 and FourPhonon 1.3, with our own scripts for the force constants", "known_error": "In our test of r²SCAN near 300 K on 44 crystals that are bonded in three dimensions, it lay typically 13% above single crystals' measured values and 50% above polycrystals', and one in ten was off by a factor of 2."}, "notes": ["The crystal is taken as perfectly ordered, and any mixing of its elements on one kind of site, as in a solid solution, would usually lower the conductivity, and greatly if their masses differ widely.", "The conductivity is a mean over directions, for the perfect lattice as it is at 0 K, whether or not that survives to this temperature.", "The force constants were fitted to the forces in 58 randomly displaced supercells, with Born charges found by perturbation theory in our DFT code with r²SCAN.", "The strongest bonds set the cubic forces' share, which says little of a loosely held atom.", "The carriers' medians are weighted by the heat that each mode carries, and that of the free path needn't be the product of the other two. These medians follow whichever modes still carry the heat, so more scattering can raise them.", "Branches are counted from the lowest at each wavevector.", "The phonons' mesh has 275 wavevectors, and a listed mode's share of the heat is that of all its equivalent wavevectors together. The modes nearest Γ also stand for the longer waves that the mesh misses, so their shares, and those of the lowest frequencies, depend on the mesh.", "Tunnelling between branches is in the conductivity, and is left out of the shares of the heat and of the medians.", "The 4f levels of Nd, which scatter phonons and hold heat in a real crystal, are left out.", "An element's sites are numbered in the order in which the structure lists them.", "Wavevectors q are in the reciprocal axes of the conventional cell.", "Our tests of these vibrations against measurement had no crystal with a partly filled 4f shell in the core.", "The remaining notes are on the crystal's structure and ground state.", "Nd is calculated as trivalent, with its 4f electrons held in the core, so their moment and levels are left out. Its PAW file is pslibrary's, regenerated with an added f projector that was set by agreement with VASP.", "r²SCAN puts Cu's and Ag's filled d levels too high, so such a compound's gap is typically 0.6 to 1.1 eV too narrow, and can close."], "values": {"conductivity_W_per_m_K": 1.4, "conductivity_by_axis_W_per_m_K": {"a": 1.2, "b": 1.2, "c": 1.6}, "isotopically_pure_conductivity_W_per_m_K": 1.4, "conductivity_in_100_nm_grains_W_per_m_K": 1.1, "conductivity_by_axis_within_one_100_nm_grain_W_per_m_K": {"a": 0.95, "b": 0.95, "c": 1.3}, "frequency_below_which_heat_is_carried_in_100_nm_grains_cm-1": {"50%": 45, "90%": 116}, "percent_of_heat_by_the_lowest_three_branches_in_100_nm_grains": 73, "lattice_thermal_diffusivity_mm2_per_s": 0.74, "isochoric_heat_capacity_MJ_per_m3_K": 1.86, "heat_carriers": {"median_free_path_nm": 21, "median_speed_km_per_s": 2.6, "median_lifetime_ps": 8.3, "percent_of_heat_capacity_that_carries_half_the_heat": 0.44}, "frequency_below_which_heat_is_carried_cm-1": {"50%": 41, "90%": 103}, "percent_of_heat_by_frequency_cm-1": {"0 to 20": 4, "20 to 40": 44, "40 to 60": 28, "60 to 80": 10, "80 to 100": 3, "100 to 120": 3, "120 to 140": 2, "140 to 160": 1, "over 160": 5}, "percent_of_heat_by_branch": {"1": 26, "2": 30, "3": 24, "4": 3, "5": 2, "6": 2, "7 to 72": 13}, "modes_that_carry_the_most_heat": [{"branch": 3, "at": "q = (1/5, 0, 1/11)", "equivalent_wavevectors": 12, "frequency_cm-1": 45, "speed_km_per_s": 4.5, "lifetime_ps": 8.7, "percent_of_heat": 8.3}, {"branch": 3, "at": "q = (1/5, 0, 0)", "equivalent_wavevectors": 6, "frequency_cm-1": 38, "speed_km_per_s": 4.6, "lifetime_ps": 12, "percent_of_heat": 7.3}, {"branch": 2, "at": "q = (1/5, 0, 1/11)", "equivalent_wavevectors": 12, "frequency_cm-1": 26, "speed_km_per_s": 2.7, "lifetime_ps": 19, "percent_of_heat": 6.5}, {"branch": 2, "at": "q = (1/5, 0, 0)", "equivalent_wavevectors": 6, "frequency_cm-1": 22, "speed_km_per_s": 2.7, "lifetime_ps": 26, "percent_of_heat": 5.8}, {"branch": 1, "at": "q = (1/5, 0, 0)", "equivalent_wavevectors": 6, "frequency_cm-1": 21, "speed_km_per_s": 2.7, "lifetime_ps": 23, "percent_of_heat": 5.3}, {"branch": 1, "at": "q = (1/5, 0, 1/11)", "equivalent_wavevectors": 12, "frequency_cm-1": 25, "speed_km_per_s": 2.6, "lifetime_ps": 15, "percent_of_heat": 4.9}, {"branch": 3, "at": "q = (0, 0, 1/11)", "equivalent_wavevectors": 2, "frequency_cm-1": 25, "speed_km_per_s": 4.7, "lifetime_ps": 24, "percent_of_heat": 3.5}, {"branch": 2, "at": "q = (0, 0, 1/11)", "equivalent_wavevectors": 2, "frequency_cm-1": 16, "speed_km_per_s": 2.7, "lifetime_ps": 45, "percent_of_heat": 2.3}], "heat_capacity_weighted_anharmonic_linewidth_percent_of_frequency": 3.4, "that_linewidth_without_four_phonon_scattering_percent": 2.3, "cubic_forces_at_classical_thermal_displacements_percent_of_harmonic": 24, "four_phonon_percent_of_heat_carrying_phonons_scattering": 9, "tunnelling_percent_of_conductivity": 16}, "structure": {"cell": {"a": 10.19, "c": 5.782}, "sites": [["Nd", "6c", 0.1246, 0.357, 0], ["Cu", "2a", 0, 0, 0.4748], ["Si", "2b", "1/3", "2/3", 0.5871], ["S", "2b", "1/3", "2/3", 0.2238], ["S", "6c", 0.087, 0.2506, 0.4844], ["S", "6c", 0.113, 0.5881, 0.7292]], "relaxed_in": "r²SCAN", "starting_structure": "a calculated one from the Materials Project"}, "ground_state": {"method": "r²SCAN", "program": "our DFT code", "energy_above_hull_meV_per_atom": 0, "magnetic_order_without_4f_moments": "none"}, "notes_on_the_results": {"notes": ["The conductivity would be 9% higher without four-phonon scattering, and unchanged in the relaxation-time approximation.", "Our own correction for the longest sound waves, which phono3py's mesh samples poorly, gives 15% of the conductivity.", "The grains' walls are taken to scatter every phonon. The conductivity in grains includes 0.22 W/(m K) of tunnelling, which was calculated again with the walls' scattering added to the modes' widths. The values by axis within one grain include tunnelling.", "Tunnelling isn't calculated again for the mean values without four-phonon scattering and with one isotope of each element, but is held at 0.22 W/(m K).", "By the fitted force constants, the lowest optical mode at Γ is 54 cm⁻¹, moving the atoms mostly perpendicular to c, with 81% of its kinetic energy on Nd and 14% on S (11% on S2); and the lowest mode of the waves that double the cell, at M, is 44 cm⁻¹, moving the atoms mostly perpendicular to c, with 66% of its kinetic energy on Nd, 23% on S (13% on S2) and 10% on Cu. A mode can be low because its atoms are heavy, so these shares needn't show which atom is held most loosely.", "A separate calculation of its harmonic spectrum, by frozen waves, found no imaginary mode at its own wavevectors."]}, "run_times": {"this_property": ["Drawing of randomly displaced supercells: 2 s on 4 vCPUs (AMD EPYC).", "Our DFT code, r²SCAN single point, 62 runs: from 12 s (72 atoms, 3 k-points) to 80 s (120 atoms, 9 k-points) on 16 vCPUs (AMD EPYC), summing to 34 min.", "Our DFT code, r²SCAN DFPT permittivity and Born charges with their ground state (24 atoms, 45 k-points, 288-point k-mesh for the field's response in a reduced basis): 9.7 min on 16 vCPUs (AMD EPYC).", "phono3py and FourPhonon, phonon Boltzmann transport with three-phonon scattering and randomly sampled four-phonon processes, after a fit of force constants to given forces (24 atoms, 275 three-phonon q-points): 4.6 min on 16 vCPUs (AMD EPYC).", "Together these used 13 vCPU-hours."]}}